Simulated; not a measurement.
{"formula": "Cs2PbMnCl6", "space_group": "Fm-3m", "property": "magnetic ground state among collinear orders", "method": {"name": "r²SCAN+U+rVV10 (U = 1.7 eV on Mn)", "program": "dft", "known_error": "On oxides and halides with a U in our tests, it told rightly whether a magnet has a net moment or is an antiferromagnet in 158 of 184, missed measured ordered moments by 0.3 μB on average, and gave an order to 10 of 11 that really have none. Its competing phases and elements may have used any of our builds. Put on one zero, their energies agreed within 0.13 meV per atom in nine of ten, but about one magnetic run in fifty ended in another state."}, "notes": ["The moments are spins alone, and a site's is that within a sphere whose radius is about 0.4 of its atom's shortest bond.", "The values with spin–orbit coupling rest on a further run, with no atom moved and the spins started along c. All the others leave it out.", "In our tests on five chlorides and bromides, the gap in r²SCAN with a U was up to 1.5 eV too narrow.", "With spin–orbit coupling a gap in r²SCAN+U+rVV10 is usually too narrow, so it needn't be nearer the real one than the gap without."], "caution": "Some of these results are doubtful; see the notes after them.", "structure": {"cell": {"a": 10.686}, "sites": [["Cs", "8c", 0.25, 0.25, 0.25], ["Pb", "4a", 0, 0, 0], ["Mn", "4b", 0.5, 0.5, 0.5], ["Cl", "24e", 0.2644, 0, 0]], "relaxed_in": "r²SCAN+U+rVV10 (U = 1.7 eV on Mn)", "starting_structure": "a calculated one from the Alexandria database"}, "values": {"magnetic_order": "antiferromagnetic", "kind_of_order_is_decided_in_this_method": true, "net_moment_μB_per_formula_unit": 0.0, "site_moments_μB": {"Mn": [4.46, -4.46]}, "with_spin_orbit": {"sizes_of_spin_moments_μB": {"Mn": 4.45}}, "without_it_on_the_same_k_points": {"sizes_of_spin_moments_μB": {"Mn": 4.46}}, "list_of_orders": [{"order": "the ground state's order (spins opposed in half of the Mn–Mn pairs at 7.56 Å)", "energy_meV_per_magnetic_atom": -4.2}, {"order": "spins opposed in 2/3 of the Mn–Mn pairs at 7.56 Å", "energy_meV_per_magnetic_atom": -0.5}, {"order": "parallel spins", "energy_meV_per_magnetic_atom": 0}]}, "ground_state": {"method": "r²SCAN+U+rVV10", "program": "dft", "energy_above_hull_meV_per_atom": 8}, "notes_on_the_results": {"notes": ["By their coarse meshes of k-points, the list's energies can be several meV off.", "Spins are opposed in half of the Mn–Mn pairs at 7.56 Å and in all at 10.69 Å. The spins form alternating (111) layers, 6.2 Å apart. With its spins parallel, the net moment is 5.00 μB per formula unit, which counts the spin outside the spheres too.", "This is the lowest state found from three collinear starts. The list's distances and energies, per Mn, are from rougher runs with fewer k-points, on the structure relaxed from parallel spins. With the full k-points, and relaxed only where that promised a gain, this state lies 4.2 meV per Mn below parallel spins. Relaxing this order promised next to no gain, so its structure is the one to which the parallel start relaxed."]}}